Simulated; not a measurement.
{"formula": "Sc2InIrO8", "space_group": "Cmmm", "property": "plasma frequency and Fermi velocity", "method": {"name": "r²SCAN", "program": "The DFT code and BoltzTraP2 26.3.1", "known_error": "In our tests on 28 metals, its plasma frequencies missed the measured ones by 13% in the median and were mostly too high, most of all in the magnets Fe and FeSn, at 1.7 and 2.6 times the measured."}, "notes": ["BoltzTraP2 interpolated the bands from 1590 irreducible k-points. The sums over the Fermi surface are at 300 K, without spin–orbit coupling. The plasma frequency is Drude's, unscreened. All electrons are taken to have one mean free path λ, which isn't calculated. Correlations that make electrons heavier are left out.", "These are the figures of the magnetic order that is given, and can change much with that order.", "The remaining notes are on the crystal's structure and ground state.", "Without a U, r²SCAN can turn an insulating oxide or halide with moments into a metal.", "The magnetic orders were compared without spin–orbit coupling, which is strong on Ir, and can change which is lowest.", "r²SCAN can give a metal moments that are too large, or that the real one lacks, and can choose the wrong order."], "caution": "Some of these results are doubtful; see the notes after them.", "structure": {"cell": {"a": 6.609, "b": 6.791, "c": 6.448}, "sites": [["Sc", "4k", 0, 0, 0.2452], ["In", "2b", 0.5, 0, 0], ["Ir", "2c", 0.5, 0, 0.5], ["O", "4g", 0.1928, 0, 0], ["O", "4h", 0.2137, 0, 0.5], ["O", "8n", 0, 0.3088, 0.2858]], "relaxed_in": "r²SCAN", "starting_structure": "a calculated one from the Alexandria database"}, "values": {"plasma_frequency_eV": 0.85, "rms_fermi_velocity_1e5_m_per_s": 1.57, "resistivity_times_mean_free_path_1e-16_ohm_m2": 111, "lowest_plasma_frequency_eV": 0.57, "highest_plasma_frequency_eV": 0.99, "resistivity_times_mean_free_path_along_best_axis_1e-16_ohm_m2": 88.3, "resistivity_times_mean_free_path_along_worst_axis_1e-16_ohm_m2": 214, "spin_polarisation_of_current_percent": 99}, "ground_state": {"method": "r²SCAN", "program": "dft", "energy_above_hull_meV_per_atom": 93, "magnetic_order": "ferromagnetic", "kind_of_order_is_decided_in_this_method": false}, "notes_on_the_results": {"notes": ["The plasma frequency is 0.99 eV along a, 0.94 along b and 0.57 along c, with a root mean square of 0.85.", "The resistivity times λ is 88.3 × 10⁻¹⁶ Ω m² along a, 90.3 along b and 214 along c, with a harmonic mean of 111.", "The mean plasma frequency is 0.85 eV for the majority spin and 0.05 eV for the minority spin, which add in squares. In these sums the two spins have 0.14 and 0.00 states per eV and atom. With one relaxation time, the current's spin polarisation is 99%, in favour of the majority spin.", "In this method it has few carriers, whose number rests on a slight overlap of the bands, so these figures are only rough.", "The remaining notes are on the crystal's structure and ground state.", "The magnetic order is undecided, since the lowest states are too close to rank with confidence.", "Spin–orbit coupling takes the ground state's density of states at the Fermi level from 0.16 to 0.22 per eV per atom."]}, "run_times": {"this_property": ["r²SCAN single point with band energies, 8 runs (12 atoms, 768 k-points, spin-polarised): from 20 s (bands at 93 k-points) to 32 s (bands at 795 k-points) on 16 vCPUs (AMD EPYC), summing to 3.4 min.", "BoltzTraP2, band interpolation and Boltzmann transport, 4 runs (12 atoms, 6 bands): from 4 s (93 irreducible k-points) to 12 s (1,590 irreducible k-points) on 4 vCPUs (AMD EPYC), summing to 25 s.", "Together these used 56 vCPU-minutes."]}}